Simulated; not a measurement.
{"formula": "SiSe2", "space_group": "Ibam", "property": "large polarons", "method": {"name": "r²SCAN+rVV10, by Fröhlich's model and Feynman's solution of it, from the band masses, the Born charges and the vibrations at Γ, with the response to a field in r²SCAN", "program": "dft", "known_error": "In our tests on six simple semiconductors and halides, the electrons' coupling lay within 20% of the value that follows from measurements in five (listed by Devreese, arXiv:cond-mat/0004497) and was half of it in CuCl (whose measured phonon we took from memory), and holes, edges of d or f bands and compounds of Pb, Bi or Po weren't tested."}, "notes": ["Spin–orbit coupling is left out. Where the edge is made of the p, d or f levels of Se, it can change a mass severalfold, and the other values change with the mass.", "Masses are in electron masses, at the polar phonons' energy from each band edge, and α is the Fröhlich coupling. The model leaves out short-range forces, which can trap a carrier whatever its α.", "Here k is in the reciprocal vectors of the cell that is given.", "The remaining notes are on the crystal's structure and ground state.", "A real form can lie above another if it is made at high pressure or temperature. DFT can also misrank two forms, as r²SCAN puts rutile above anatase, and hcp Co above bcc.", "The gap in r²SCAN+rVV10 is typically 20 to 30% too narrow, by our tests."], "caution": "The crystal's structure or ground state is in some doubt; see the notes after the results.", "values": {"electron_frohlich_coupling": 0.522, "electron_polaron_binding_meV": 28, "electron_polaron_mass_m_e": 0.73, "hole_frohlich_coupling": 0.679, "hole_polaron_binding_meV": 36, "hole_polaron_mass_m_e": 1.5, "mean_longitudinal_polar_phonon_meV": 53}, "structure": {"cell": {"a": 5.998, "b": 9.571, "c": 5.849}, "sites": [["Si", "4a", 0, 0, 0.25], ["Se", "8j", 0.2146, 0.1244, 0]], "relaxed_in": "r²SCAN+rVV10", "starting_structure": "a measured one from the Crystallography Open Database"}, "ground_state": {"method": "r²SCAN+rVV10", "program": "dft", "energy_above_hull_meV_per_atom": 15, "magnetic_order": "none"}, "notes_on_the_results": {"notes": ["ε∞ is 4.82 and ε₀ is 6.05, and 1/ε∞ − 1/ε₀, as a mean over directions, is 0.0363. The longitudinal polar modes that screen most lie between 49 and 59 meV.", "Electrons, at the zone-boundary point k = (0, 1, 0): the conductivity mass is 0.67, and α uses ⟨√m⟩² = 0.71. Summed over the polar modes, α is 0.52, and with a mean phonon of 53 meV the length √(ħ/2mω) is 10.1 Å. The polaron is bound by 27.9 meV, and its mass is 0.73. By direction and band, the masses run from about 0.46 to 1.5 or more, so one mass stands for them only roughly.", "Holes, at a point near k = (0.6, 0, 0): the conductivity mass is 1.3, and α uses ⟨√m⟩² = 1.4. Summed over the polar modes, α is 0.68, and with a mean phonon of 52 meV the length √(ħ/2mω) is 7.2 Å. The polaron is bound by 35.9 meV, and its mass is 1.5.", "The remaining notes are on the crystal's structure and ground state.", "The crystal lies 15 meV per atom above another structure of this formula, one built by analogy with a form of SiS₂, in space group P2_1/c, whose strongest bonds, judged by their lengths, form layers."]}, "run_times": {"this_property": ["r²SCAN+rVV10 finite-difference Γ-point phonons with their ground state (6 atoms, 5×5×5 k-mesh): 93 s on 16 vCPUs (Intel Xeon).", "r²SCAN DFPT permittivity and Born charges with their ground state (6 atoms, 5×5×5 k-mesh, 6×6×6 k-mesh for the field's response in a reduced basis): 2.1 min on 16 vCPUs (Intel Xeon).", "r²SCAN+rVV10 single point with band energies, 2 runs (6 atoms, 72 k-points): 17 s (bands at 56 k-points) and 21 s (bands at 98 k-points) on 4 vCPUs (Intel Xeon).", "Together these used 61 vCPU-minutes."]}}